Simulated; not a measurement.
{"formula": "FeNi14P", "space_group": "P4/mmm", "property": "plasma frequency and Fermi velocity", "method": {"name": "r²SCAN", "program": "The DFT code and BoltzTraP2 26.3.1", "known_error": "In our tests on 28 metals, its plasma frequencies missed the measured ones by 13% in the median and were mostly too high, most of all in the magnets Fe and FeSn, at 1.7 and 2.6 times the measured."}, "notes": ["BoltzTraP2 interpolated the bands from 1960 irreducible k-points. The sums over the Fermi surface are at 300 K, without spin–orbit coupling. The plasma frequency is Drude's, unscreened. All electrons are taken to have one mean free path λ, which isn't calculated. Correlations that make electrons heavier are left out.", "These are the figures of the magnetic order that is given, and can change much with that order.", "The remaining notes are on the crystal's structure and ground state.", "r²SCAN puts the magnetic metals Cr, Fe and Co too low in energy beside many of their compounds, so one that has been made can seem unstable, most of all where that element is among its competing phases.", "r²SCAN can give a metal moments that are too large, or that the real one lacks, and can choose the wrong order."], "structure": {"cell": {"a": 4.948, "c": 6.899}, "sites": [["Fe", "1a", 0, 0, 0], ["Ni", "1b", 0, 0, 0.5], ["Ni", "1d", 0.5, 0.5, 0.5], ["Ni", "2e", 0, 0.5, 0.5], ["Ni", "2f", 0, 0.5, 0], ["Ni", "8r", 0.2524, 0.2524, 0.248], ["P", "1c", 0.5, 0.5, 0]], "relaxed_in": "r²SCAN", "starting_structure": "a calculated one from the Alexandria database"}, "values": {"plasma_frequency_eV": 3.97, "rms_fermi_velocity_1e5_m_per_s": 2.37, "resistivity_times_mean_free_path_1e-16_ohm_m2": 10.4, "lowest_plasma_frequency_eV": 3.97, "highest_plasma_frequency_eV": 3.98, "resistivity_times_mean_free_path_along_best_axis_1e-16_ohm_m2": 10.1, "resistivity_times_mean_free_path_along_worst_axis_1e-16_ohm_m2": 11.3, "spin_polarisation_of_current_percent": 51}, "ground_state": {"method": "r²SCAN", "program": "dft", "energy_above_hull_meV_per_atom": 71, "magnetic_order": "ferromagnetic"}, "notes_on_the_results": {"notes": ["The plasma frequency is 3.98 eV in the ab plane and 3.97 along c, with a root mean square of 3.97.", "The resistivity times λ is 10.1 × 10⁻¹⁶ Ω m² in the ab plane and 11.3 along c, with a harmonic mean of 10.4.", "The mean plasma frequency is 3.46 eV for the majority spin and 1.96 eV for the minority spin, which add in squares. In these sums the two spins have 0.17 and 0.97 states per eV and atom, with root-mean-square velocities of 5.39 and 1.26 × 10⁵ m/s. With one relaxation time, the current's spin polarisation is 51%, in favour of the majority spin."]}, "run_times": {"this_property": ["r²SCAN single point with band energies, 23 runs (16 atoms, 1,280 k-points, spin-polarised): from 43 s (bands at 126 k-points) to 99 s (bands at 160 k-points) on 16 vCPUs (Intel Xeon), summing to 28 min.", "BoltzTraP2, band interpolation and Boltzmann transport, 5 runs (16 atoms, 26 bands): from 8 s (60 irreducible k-points) to 39 s (1,960 irreducible k-points) on 4 vCPUs (Intel Xeon), summing to 87 s.", "Together these used 7.6 vCPU-hours."]}}